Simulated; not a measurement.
{"formula": "Y2MgRhO6", "space_group": "R3", "property": "altermagnetism and spin splitting", "method": {"name": "r²SCAN", "program": "dft", "known_error": "Its classing of a given order agreed with a second analysis for all 137 antiferromagnets in our tests, so it is as sure as the calculated order and structure."}, "notes": ["These values belong to the calculated collinear order, which may well not be the real one, and another order would have others.", "The remaining notes are on the crystal's structure and ground state.", "r²SCAN can choose the wrong magnetic order, or give one to a crystal that really has none."], "caution": "The crystal's structure or ground state is in some doubt; see the notes after the results.", "values": {"is_altermagnet": false, "largest_spin_moment_within_a_sphere_μB": 0.53}, "structure": {"cell": {"a": 5.472, "c": 13.603}, "sites": [["Y", "3a", 0, 0, 0], ["Y", "3a", 0, 0, 0.4973], ["Mg", "3a", 0, 0, 0.2258], ["Rh", "3a", 0, 0, 0.7194], ["O", "9b", 0.0691, 0.3427, 0.7951], ["O", "9b", 0.0729, 0.7189, 0.2966]], "relaxed_in": "r²SCAN", "starting_structure": "a calculated one from the Alexandria database"}, "ground_state": {"method": "r²SCAN", "program": "dft", "energy_above_hull_meV_per_atom": 84, "magnetic_order": "antiferromagnetic"}, "notes_on_the_results": {"notes": ["In the calculated order, spins are opposed in 2/3 of the Rh–Rh pairs at 5.47 Å and in 1/3 at 5.53 Å. The real crystal's pattern can be another.", "It isn't an altermagnet, since a translation takes one spin's atoms to the other's, which makes the two spins' bands the same at every k-point. None of the orders that were searched is one.", "The remaining notes are on the crystal's structure and ground state.", "Another structure of this formula, one built by analogy with a form of La₂MgRhO₆, in space group P2_1/c, lies 63 meV per atom below the crystal.", "In its magnetic order, a distortion strains the crystal by up to 1.2% and shifts atoms by up to 0.03 Å, which is averaged out in the structure that is given.", "Without a U, the gap in r²SCAN of a compound with moments on an open d shell can be several times too narrow.", "The ground state leaves out spin–orbit coupling, which is strong on Rh, and can change or remove the moments, and with them the order and any gap."]}}